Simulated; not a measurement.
{"formula": "Rb2Ba(SeO3)2", "space_group": "R-3m", "property": "refractive index and optical absorption", "method": {"name": "r²SCAN+rVV10 by independent particles, moved to HSE06's gap, without excitons, local fields, phonons or spin–orbit coupling", "program": "dft", "known_error": "In our tests on 54 crystals with direct gaps over 1.2 eV, it missed the refractive index measured below the gap by 3% on average, while Abbe numbers were about a quarter too high, and absorption near the edge was often only half the measured."}, "notes": ["Local fields would lower the index and the absorption most for light polarised perpendicular to its layers. In our tests on four layered semiconductors, that index less the one within the layers was 0.2 to 0.6 too high, so a large birefringence may be half the real one, and a small one many times too small or of the wrong sign.", "The remaining notes are on the crystal's structure and ground state.", "The gap in r²SCAN+rVV10 is typically 20 to 30% too narrow, by our tests."], "structure": {"cell": {"a": 6.393, "c": 24.996}, "sites": [["Rb", "6c", 0, 0, 0.2816], ["Ba", "3a", 0, 0, 0], ["Se", "6c", 0, 0, 0.4201], ["O", "18h", 0.1374, 0.8626, 0.61]], "relaxed_in": "r²SCAN+rVV10", "starting_structure": "a calculated one from the Alexandria database"}, "values": {"refractive_index_at_long_wavelengths": 1.56, "electronic_permittivity": 2.45, "refractive_index_at_589_nm": 1.58, "refractive_index_at_589_nm_by_polarisation": {"across c": 1.62, "along c": 1.51}, "birefringence_at_long_wavelengths": 0.1, "birefringence_at_589_nm": 0.109, "abbe_number": 38, "onset_of_direct_absorption_at_1_per_μm_eV": 5.35, "onset_above_band_gap_eV": 0.13, "onset_of_direct_absorption_at_10_per_μm_eV": 5.85, "direct_absorption_at_589_nm_per_μm": 0, "efficiency_of_an_ideal_solar_cell_0.5_μm_thick_by_direct_absorption_percent": 0.0}, "ground_state": {"method": "r²SCAN+rVV10", "program": "dft", "energy_above_hull_meV_per_atom": 94, "magnetic_order": "none"}, "notes_on_the_results": {"notes": ["Every transition is moved up by 0.80 eV, which makes the least direct gap 5.25 eV, as in HSE06. That is also its band gap, to within 0.02 eV.", "The transition across r²SCAN+rVV10's least direct gap, at Γ, is weak: its Kane energy 2|p|²/m is 0.03 eV, as a mean over polarisations (0.00 across c and 0.10 along c). The first transition at that point whose mean Kane energy is 1 eV or more lies 1.04 eV higher.", "The polarisations' onsets lie close together: their spread, from where one reaches 1 per μm to where all do, is 0.03 eV.", "Up to 12 eV, the mean ε₂, smoothed by 0.1 eV, has 5 peaks, of which the lowest in energy and the most prominent are 2.1 at 6.8 eV, 2.8 at 8.6 eV, 2.3 at 10.5 eV and 2.4 at 11.2 eV.", "The onsets share the error of HSE06's gap. In our tests on crystals other than halides to which it gave 4 to 6 eV, HSE06 missed 14 measured band gaps by 0.4 eV on average, nearly always too narrow, and 28 edges of absorption by as much, either way."]}, "run_times": {"this_property": ["HSE06 single point with band energies (11 atoms, 25 k-points, bands at 4 k-points): 16 s on 16 vCPUs (Intel Xeon).", "r²SCAN+rVV10 single point with independent-particle optics (11 atoms, 108 k-points, 107 bands, k·p interpolation between the k-points): 44 s on 4 vCPUs (Intel Xeon).", "r²SCAN+rVV10 single point with independent-particle optics (11 atoms, 108 k-points, 1 k-point for the optics, 32 empty bands): 31 s on 4 vCPUs (Intel Xeon).", "Together these used 9.3 vCPU-minutes."]}}